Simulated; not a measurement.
{"formula": "K2Ge(IO3)6", "space_group": "R-3", "property": "point defect", "of": {"defect": "Cl on O's site", "site": ["O", "18f", 0.0532, 0.5716, 0.3611]}, "method": {"name": "HSE06 supercell at one k-point, with the atoms held where r²SCAN left them after a search in PBEsol, and corrected for its size", "program": "VASP 6.6.1, with our DFT code for the band gap and the permittivities, and pydefect 0.10.1 for the correction"}, "notes": ["A charge more negative than −1 would be unusual for this defect, and isn't counted. Its last electrons may be trapped on the host's atoms beside it.", "Only the nearest neighbours are listed, so longer bonds may be left out.", "The remaining notes are on the crystal's structure and ground state.", "The gap in r²SCAN is typically 20 to 30% too narrow, by our tests."], "caution": "Some of these results are doubtful; see the notes after them.", "structure": {"cell": {"a": 11.167, "c": 11.394}, "sites": [["K", "6c", 0, 0, 0.3244], ["Ge", "3a", 0, 0, 0], ["I", "18f", 0.0208, 0.4104, 0.7742], ["O", "18f", 0.0532, 0.5716, 0.3611], ["O", "18f", 0.0641, 0.5362, 0.1205], ["O", "18f", 0.0794, 0.1556, 0.1013]], "relaxed_in": "r²SCAN", "starting_structure": "a measured one from the Crystallography Open Database"}, "values": {"host_band_gap_eV": 4.53, "stable_charges": [1, -1], "further_charges_may_be_stable": true, "transition_levels": [{"charges": "+1/-1", "above_valence_band_eV": 2.86, "below_conduction_band_eV": 1.67}]}, "ground_state": {"method": "r²SCAN", "program": "our DFT code", "energy_above_hull_meV_per_atom": 0, "magnetic_order": "none"}, "notes_on_the_results": {"notes": ["Charges from +1 to −3 were calculated, in a supercell of 54 atoms whose images lie 10.0 Å apart. There, at one mean-value k-point, away from Γ, VASP relaxed 19 defect structures with PBEsol, and then, with r²SCAN, the best at each charge that the defect held. A relaxation stops, often at its first step in the second functional, once it is predicted to gain under 4 meV more in the first or 8 meV in the second, and that gain is counted. One that runs out of steps may have up to 50 meV left. The size correction (after Kumagai and Oba) uses a static permittivity of 11.4 to 13.1 by axis. Of three sites it is on the one that is lowest at a charge of +1, by 0.20 and 0.43 eV in PBEsol. Its other charges were started only there, and on another site its levels may differ.", "VASP then ran HSE06 on five of the defect's structures and on the perfect cell, with the atoms held. Those are the states that were stable in r²SCAN or might become so, and the hybrid hasn't tested any other charge. The valence-band top is the perfect cell's highest level, moved by r²SCAN's step from its k-point to the true top, and the gap of 4.5 eV is HSE06's by our DFT code. These values leave out spin–orbit coupling, which narrows the ground state's gap by 0.05 eV.", "The study in r²SCAN has these doubts. At a charge of −3, but for the move of the conduction-band bottom to HSE06's, electrons are bound hardly more deeply than in the perfect crystal, if at all, and may lie on the host. So that charge isn't counted. Whether a charge more negative than −1 is stable isn't known, since that turns on an energy that this method can't give. The hybrid ran only on its structures, so a level beside a charge of −3 isn't settled here either.", "As the Fermi level rises through the gap, the defect's charge seems to go from +1 to −1, then −3. (+1/−1) lies 2.86 eV above the valence-band top and 1.67 eV below the conduction-band bottom. It takes more than one electron at once, but there the charge 0 lies 0.08 eV higher, so near that a negative U isn't shown. (−1/−3) isn't settled, and came out 3.47 eV above the valence-band top and 1.06 eV below the conduction-band bottom. It takes more than one electron at once (negative U), and there the charge −2 lies 0.33 eV higher.", "Counting from the valence-band top, the study from r²SCAN's energies, in the same gap, has (+1/−1) at 2.88 eV; (−1/−3) at 3.43 eV. Not all of that study's levels are settled.", "At a charge of +1, it has 3 I at 2.51 to 2.98 Å, 1 K at 2.95 Å and 3 O at 3.01 to 3.03 Å, where O had 3 I at 1.81 to 3.00 Å, 3 O at 2.72 to 2.85 Å and 1 K at 2.76 Å, and lies 0.3 Å off the site. At a charge of −1, it has 3 I at 2.67 to 2.88 Å, 1 K at 2.90 Å and 5 O at 2.91 to 3.19 Å, where O had 2 I at 1.81 to 2.75 Å, 3 O at 2.72 to 3.16 Å and 1 K at 2.76 Å, and lies 0.7 Å off the site, and one O atom has moved 0.9 Å towards the defect's site. At a charge of −3, it has 3 I at 2.80 to 2.94 Å, 1 K at 2.89 Å and 9 O at 2.96 to 3.37 Å, where O had 3 I at 1.81 to 3.00 Å, 7 O at 2.72 to 3.48 Å and 1 K at 2.76 Å, and one I atom has moved 0.9 Å away from the defect's site.", "At a charge of −3 at least one starting structure didn't settle, or rearranged the whole cell, and is left out.", "HSE06 often makes so wide a gap too narrow, by a few tenths of an eV or, in the widest, by over 2 eV, so levels may lie further from one edge or both than is given, and one just inside the true gap may be missed."], "on_the_method": {"known_error": "Twenty donors' levels were 0.13 eV from measured ones on average, but the eight deeper than 0.1 eV were 0.3 off and the worst 1.2."}}, "run_times": {"this_property": ["Our DFT code, HSE06 single point with band energies (27 atoms, 3×3×3 k-mesh, bands at 2 k-points): 2.0 min on 16 vCPUs (Intel Xeon).", "Our DFT code, r²SCAN single point with band energies (27 atoms, 54 k-points, bands at 4 k-points): 11 s on 16 vCPUs (Intel Xeon).", "Our DFT code, r²SCAN DFPT Γ-point phonons, permittivity and Born charges with their ground state (27 atoms, 3×3×3 k-mesh, further k-points of its own for the field's response): 81 s on 16 vCPUs (Intel Xeon).", "pydefect, finite-size charge corrections, 24 runs: 1 to 3 s each on 4 vCPUs, summing to 48 s.", "Its runs, timed or not, include those on the perfect crystal, and the semilocal search for the defect's structures."]}}